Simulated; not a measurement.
{"formula": "HgTe", "space_group": "F-43m", "property": "dilute substitutional solute", "of": {"solute": "La"}, "method": {"name": "r²SCAN+rVV10 supercell, relaxed in a fixed cell and corrected for its strain", "program": "dft", "known_error": "In pure non-magnetic metals, plain r²SCAN missed 22 measured heats of solution by 0.13 eV on average and up to 0.5, 32 changes of volume by 0.6 Å³ and up to 3.8, with transition metals' the worst, and 18 bindings with a vacancy by 0.07 eV and up to 0.2, and all three heats at saturation were 0.3 to 0.7 eV too high; no compound was checked."}, "notes": ["One atom of La took the place of one of Hg or Te in a supercell of 54 atoms that repeats every 13.8 Å, and the atoms were relaxed in the fixed cell. Each of two unlike sites was calculated.", "No site between the atoms was calculated. Each relaxation kept its starting symmetry, so a lower form with less would have been missed. Zero-point motion and the entropy of vibrations are left out.", "The values leave out spin–orbit coupling."], "caution": "Some of these results are doubtful; see the notes after them.", "values": {"heat_of_solution_from_its_element_eV": null, "heat_of_solution_at_saturation_eV": null, "change_of_volume_Å3_per_solute_atom": null}, "structure": {"cell": {"a": 6.526}, "sites": [["Hg", "4a", 0, 0, 0], ["Te", "4c", 0.25, 0.25, 0.25]], "relaxed_in": "r²SCAN+rVV10", "starting_structure": "a measured one from the Crystallography Open Database"}, "ground_state": {"method": "r²SCAN+rVV10", "program": "dft", "energy_above_hull_meV_per_atom": 0, "magnetic_order": "none"}, "notes_on_the_results": {"notes": ["With the La on Hg, a check fails. The electrons or holes that it frees crowd the bands of so small a supercell, which can make its energy far too high. So the numbers below are only as calculated, and none counts as a value.", "Its heat of solution on Hg is −2.49 eV, counted from double hcp La (space group P6_3/mmc), so dissolving it gives off heat. That is for the growth of the host that favours the solute most, with a chemical potential, counted from the element at 0 K, of −0.32 eV for Hg, in equilibrium with elemental Te. It would be 2.26 eV on Te, in the growth that favours each. At saturation the heat on Hg is 2.11 eV, with chemical potentials, counted from the elements at 0 K, of −4.28 eV for La and 0.00 eV for Hg, in equilibrium with elemental Hg and solid LaTe₂ from the Materials Project. The higher that is, the less dissolves.", "Relaxing moves the nearest atoms: 4 Te by 0.25 Å outwards on average. By the cell's stress and the host's bulk modulus, each atom of La would swell the crystal by 36.3 Å³, or 104% of a mean atom's volume. For the fixed cell's strain, 0.06 eV has been taken off its energy there. For so large a misfit, larger cells changed the heats by up to 0.2 eV in our tests. No moment was put on the solute.", "With the La on Te, a check fails. The electrons or holes that it frees crowd the bands of so small a supercell, which can make its energy far too high. That bears only on a much dearer site's figure.", "Only the neutral solute was calculated. The host's bands only touch or overlap slightly, so the real crystal may have a gap, and a charged solute may then cost less.", "The remaining notes are on the crystal's structure and ground state.", "The ground state's bands, in r²SCAN+rVV10, touch or overlap only slightly, and that functional can close a real gap."]}, "run_times": {"this_property": ["Choice of a supercell: 4 s on 16 vCPUs (AMD EPYC).", "r²SCAN+rVV10 single point, 3 runs (2 atoms, 15×15×15 k-mesh): 7 to 9 s each on 4 vCPUs (AMD EPYC), summing to 23 s.", "r²SCAN+rVV10 single point, 2 runs (54 atoms, 5×5×5 k-mesh): 89 s to 1.9 min each on 16 vCPUs (AMD EPYC).", "r²SCAN+rVV10 relaxation in a fixed cell, 4 runs (54 atoms, 2×2×2 k-mesh): from 26 s to 35 s (both of those: 4 steps) on 16 vCPUs (AMD EPYC), summing to 2.1 min.", "Together these used 90 vCPU-minutes.", "Its runs, timed or not, include those on the perfect crystal, but not any shared ones behind its elements' energies and its competing phases."]}}